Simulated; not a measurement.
{"formula": "K2GeF4", "space_group": "Cmcm", "property": "band gap", "method": {"name": "HSE06, without phonons or spin–orbit coupling, but for the values that name the coupling", "program": "dft", "known_error": "In our tests on 31 oxides and halides of Zn, Cd, Ga, In, Ge, Sn or Sb, HSE06's gap was nearly always narrower than the measured one, by 0.55 eV on average."}, "notes": ["Coordinates of k are in the reciprocal axes of the conventional cell."], "values": {"band_gap_eV": 3.37, "gap_type": "indirect", "valence_top_at": "Γ", "conduction_bottom_at": "zone-boundary point k = (0, 1, 0)", "least_direct_gap_eV": 3.52, "least_direct_gap_at": "Γ", "band_gap_with_spin_orbit_eV": 3.36}, "structure": {"cell": {"a": 8.746, "b": 10.857, "c": 5.519}, "sites": [["K", "8g", 0.2396, 0.1469, 0.25], ["Ge", "4c", 0, 0.4116, 0.25], ["F", "8f", 0, 0.2874, 0.0194], ["F", "8g", 0.2342, 0.3916, 0.25]], "relaxed_in": "r²SCAN", "starting_structure": "a calculated one from the Alexandria database"}, "ground_state": {"method": "r²SCAN", "program": "dft", "energy_above_hull_meV_per_atom": 82, "band_gap_eV": 2.72, "magnetic_order": "none"}, "notes_on_the_results": {"notes": ["The gap with spin–orbit coupling is HSE06's, less the 0.01 eV that the coupling takes from the gap in r²SCAN on this structure.", "The remaining notes are on the crystal's structure and ground state.", "The crystal's relaxation began in space group P2_1/m with 14 atoms in the primitive cell, and ended within 0.03 Å of the higher symmetry of space group Cmcm."]}, "run_times": {"this_property": ["HSE06 single point with band energies (14 atoms, 36 k-points, bands at 3 k-points): 16 s on 16 vCPUs (Intel Xeon).", "r²SCAN+SOC single point with band energies (14 atoms, 36 k-points, with a search for the band edges over many further k-points): 12 s on 16 vCPUs (Intel Xeon).", "Together these used 7.5 vCPU-minutes.", "Of these, the runs added for a study of the band edges with spin–orbit coupling (methods run: r²SCAN+SOC) used 3.2 vCPU-minutes.", "A calculation may also rest on runs that weren't added for it."]}}